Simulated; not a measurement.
{"formula": "Rb3Cu8S6", "space_group": "C2/m", "property": "electric field gradients and quadrupole couplings", "method": {"name": "r²SCAN", "program": "dft", "known_error": "In our tests on 74 crystals, 83 quadrupole couplings of various elements lay typically 10% from the measured ones, and within 25% four times in five, though small ones can be far off."}, "notes": ["The gradients are for atoms at rest. Vzz is the tensor's principal value of largest size. A coupling is the size of eQVzz/h, for the isotope's tabulated quadrupole moment Q (Stone, IAEA, INDC(NDS)-0833, 2021). A site's number counts its element's sites in the structure's order."], "caution": "Some of these results are doubtful; see the notes after them.", "values": {"sites": {"Rb1": {"Vzz_1e21_V_per_m2": -3.46, "asymmetry": 0.02, "isotope": "87Rb", "quadrupole_coupling_size_MHz": 11.2, "highest_NQR_line_MHz": 5.59}, "Rb2": {"Vzz_1e21_V_per_m2": -3.9, "asymmetry": 0.11, "isotope": "87Rb", "quadrupole_coupling_size_MHz": 12.6, "highest_NQR_line_MHz": 6.3}, "Cu1": {"Vzz_1e21_V_per_m2": 5.86, "asymmetry": 0.42, "Vzz_axis": "at 79° to its shortest bond (to S)", "isotope": "63Cu", "quadrupole_coupling_size_MHz": 31.2, "highest_NQR_line_MHz": 16.0}, "Cu2": {"Vzz_1e21_V_per_m2": -2.18, "asymmetry": 0.71, "Vzz_axis": "along b", "isotope": "63Cu", "quadrupole_coupling_size_MHz": 11.6, "highest_NQR_line_MHz": 6.28}, "Cu3": {"Vzz_1e21_V_per_m2": -5.65, "asymmetry": 0.11, "Vzz_axis": "at 24° to its shortest bond (to S)", "isotope": "63Cu", "quadrupole_coupling_size_MHz": 30.0, "highest_NQR_line_MHz": 15.0}, "Cu4": {"Vzz_1e21_V_per_m2": 5.63, "asymmetry": 0.34, "Vzz_axis": "at 84° to its shortest bond (to S)", "isotope": "63Cu", "quadrupole_coupling_size_MHz": 30.0, "highest_NQR_line_MHz": 15.3}, "S1": {"Vzz_1e21_V_per_m2": -1.4, "asymmetry": 0.55, "isotope": "33S", "quadrupole_coupling_size_MHz": 2.34, "highest_NQR_line_MHz": 1.23}, "S2": {"Vzz_1e21_V_per_m2": -2.82, "asymmetry": 0.48, "isotope": "33S", "quadrupole_coupling_size_MHz": 4.74, "highest_NQR_line_MHz": 2.46}, "S3": {"Vzz_1e21_V_per_m2": 1.15, "asymmetry": 0.98, "isotope": "33S", "quadrupole_coupling_size_MHz": 1.93, "highest_NQR_line_MHz": 1.11}}}, "structure": {"cell": {"a": 17.852, "b": 3.86, "c": 9.955, "beta": 107.93}, "sites": [["Rb", "2a", 0, 0, 0], ["Rb", "4i", 0.1923, 0, 0.2999], ["Cu", "4i", 0.0159, 0, 0.6393], ["Cu", "4i", 0.1968, 0, 0.9119], ["Cu", "4i", 0.405, 0, 0.2061], ["Cu", "4i", 0.4125, 0, 0.4627], ["S", "4i", 0.1497, 0, 0.6538], ["S", "4i", 0.3361, 0, 0.9805], ["S", "4i", 0.4609, 0, 0.6999]], "relaxed_in": "r²SCAN", "starting_structure": "a measured one from the Crystallography Open Database"}, "ground_state": {"method": "r²SCAN", "program": "dft", "energy_above_hull_meV_per_atom": 27, "magnetic_order": "none"}, "notes_on_the_results": {"notes": ["At Cu2, a coarser mesh of k-points changes the gradient by 12%.", "By Löwdin's projections, Cu1's d orbitals hold 9.80 electrons, and dxy + dx²−y² − (dxz + dyz)/2 − dz² is −0.03, with z along the axis of Vzz; Cu3's d orbitals hold 9.81 electrons, and dxy + dx²−y² − (dxz + dyz)/2 − dz² is +0.06, with z along the axis of Vzz; Cu4's d orbitals hold 9.78 electrons, and dxy + dx²−y² − (dxz + dyz)/2 − dz² is −0.05, with z along the axis of Vzz. These counts move charge from anions to cations, so they compare only between sites with like neighbours, and to about 0.03 electron. A positive imbalance makes Vzz more positive, but uneven p orbitals, which aren't counted, often outweigh it.", "At Rb1, Rb2, S1, S2 and S3, a coarser mesh of k-points may change the gradient by up to a quarter, or by 0.04 × 10²¹ V/m² where it is small.", "Where the asymmetry is near 1, Vzz's sign and axis say little."]}, "run_times": {"this_property": ["r²SCAN single point with electric field gradients, 2 runs (17 atoms): 24 s (300 k-points) and 47 s (648 k-points) on 16 vCPUs (AMD EPYC).", "r²SCAN single point (17 atoms, 300 k-points): 37 s on 16 vCPUs (AMD EPYC).", "Together these used 29 vCPU-minutes."]}}